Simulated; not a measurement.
{"formula": "ZrPd2Zn", "space_group": "Fm-3m", "property": "relaxed structure and formation energy", "method": {"name": "r²SCAN", "program": "dft", "known_error": "On alloys and other crystals with few anions or none in our tests, it missed measured formation enthalpies by 0.05 eV per atom and volumes by 1.5% on average. Its competing phases and elements may have used any of our builds. Put on one zero, their energies agreed within 0.13 meV per atom in nine of ten, but about one magnetic run in fifty ended in another state."}, "notes": ["A learned potential took the relaxation's first steps, and DFT finished it. No distortion of lower symmetry was looked for, except any that an order of spins or orbitals brings, so the crystal may be unstable against one.", "The hull is built from a list of measured and predicted phases of these elements, in the same method. Most of those were relaxed by a learned potential and then loosely by DFT, which in a few left the potential's cell as it was.", "In our tests the cohesive energies of 22 transition metals missed by 0.4 eV per atom on average, and a compound carries its elements' errors in proportion.", "The states at the Fermi level are averaged over about 0.1 eV.", "The formation energy is relative to ω-Zr (lower in r²SCAN than its usual form), fcc Pd (ferromagnetic in r²SCAN, unlike the real metal; the moments lower that metal by about 10 meV per Pd atom) and hcp Zn.", "The relaxed crystal is itself among the listed phases, one from the Materials Project."], "values": {"formation_energy_eV_per_atom": -0.665, "energy_above_hull_meV_per_atom": 35, "cohesive_energy_eV_per_atom": 4.51, "band_gap_eV": 0.0, "states_at_fermi_level_per_eV_per_atom": 0.57, "unenhanced_sommerfeld_coefficient_mJ_per_K2_per_mol_of_atoms": 1.35, "density_g_per_cm3": 9.41, "volume_Å3_per_atom": 16.3, "magnetic_order": "none", "dimensions_of_bonding": 3, "is_polar": false, "nearest_neighbours_Å": {"Pd–Zn": 2.77, "Zr–Pd": 2.77}, "neighbours": {"Zr": "8 Pd at 2.77 Å and 6 Zn at 3.19 Å", "Pd": "4 Zr at 2.77 Å, 4 Zn at 2.77 Å and 6 Pd at 3.19 Å", "Zn": "8 Pd at 2.77 Å and 6 Zr at 3.19 Å"}, "lowest_mixture_of_other_formulas": [{"formula": "ZrPdZn", "space_group": "P-62m", "share_of_atoms": 0.5, "formation_energy_eV_per_atom": -0.6, "structure_is_from": "our own calculations"}, {"formula": "ZrPd3", "space_group": "P6_3/mmc", "share_of_atoms": 0.333, "formation_energy_eV_per_atom": -0.847, "structure_is_from": "the Materials Project"}, {"formula": "PdZn", "space_group": "P4/mmm", "share_of_atoms": 0.167, "formation_energy_eV_per_atom": -0.596, "structure_is_from": "the Materials Project"}], "energy_above_that_mixture_meV_per_atom": 16}, "structure": {"cell": {"a": 6.389}, "sites": [["Zr", "4a", 0, 0, 0], ["Pd", "8c", 0.25, 0.25, 0.25], ["Zn", "4b", 0.5, 0.5, 0.5]], "relaxed_in": "r²SCAN", "before_relaxation": {"source": "a calculated one from the Materials Project", "space_group": "Fm-3m", "cell": {"a": 6.394}, "sites": [["Zr", "4a", 0, 0, 0], ["Pd", "8c", 0.25, 0.25, 0.25], ["Zn", "4b", 0.5, 0.5, 0.5]]}}, "notes_on_the_results": {"notes": ["The crystal lies 35 meV per atom above another structure of this formula, one from OQMD in space group Pmmn. That structure has a formation energy of −0.700 eV per atom and 16.1 Å³ per atom, and is listed with 8 atoms in its primitive cell. On its own mesh of k-points, that structure's gap is zero in r²SCAN.", "No lower state came from starting with parallel or opposed spins."]}, "run_times": {"relaxation_and_ground_state": ["The learned potential PET-MAD, first guess at the structure, which DFT may not use (4 atoms): 13 s on 4 vCPUs (Intel Xeon).", "r²SCAN single point, 7 runs: from 3 s (4 atoms, 8×8×8 k-mesh, spin-polarised, light settings) to 7 s (8 atoms, 256 k-points, spin-polarised, light settings) on 4 vCPUs (AMD EPYC), summing to 29 s.", "r²SCAN relaxation, 2 runs (4 atoms): 5 s (8×8×8 k-mesh, 4 steps) and 8 s (15×15×15 k-mesh, 5 steps) on 4 vCPUs (AMD EPYC).", "r²SCAN single point with band energies (4 atoms, 9×9×9 k-mesh, bands at 132 k-points): 5 s on 4 vCPUs (AMD EPYC).", "Together these used 4.0 vCPU-minutes."]}}